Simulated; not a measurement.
{"formula": "AgMnOTe", "space_group": "P4/nmm", "property": "relaxed structure and formation energy", "method": {"name": "r²SCAN", "program": "dft", "known_error": "On magnetic metals in our tests, it missed measured formation enthalpies by 0.08 eV per atom and volumes by 2% on average. Its competing phases and elements may have used any of our builds. Put on one zero, their energies agreed within 0.13 meV per atom in nine of ten, but about one magnetic run in fifty ended in another state."}, "notes": ["The values with spin–orbit coupling rest on a further run, with no atom moved and the spins started along c. All the others leave it out.", "The hull is built from a list of measured and predicted phases of these elements, in the same method. Most of those were relaxed by a learned potential and then loosely by DFT, which in a few left the potential's cell as it was.", "In our tests the cohesive energies of 22 transition metals missed by 0.4 eV per atom on average, and a compound carries its elements' errors in proportion.", "The states at the Fermi level are averaged over about 0.1 eV.", "Our list of phases has no other structure of this formula, so none was compared.", "r²SCAN can give a metal moments that are too large, or that the real one lacks, and can choose the wrong order."], "structure": {"origin_choice": 2, "cell": {"a": 3.959, "c": 10.152}, "sites": [["Ag", "2c", 0.25, 0.25, 0.3677], ["Mn", "2c", 0.25, 0.25, 0.9566], ["O", "2a", 0.75, 0.25, 0], ["Te", "2c", 0.25, 0.25, 0.6764]], "relaxed_in": "r²SCAN", "before_relaxation": {"source": "a calculated one from the Open Quantum Materials Database", "space_group": "Aem2", "cell": {"a": 10.164, "b": 5.648, "c": 5.646}, "sites": [["Ag", "4c", 0.3716, 0.25, 0], ["Mn", "4c", 0.0521, 0.25, 0.4434], ["O", "4a", 0, 0, 0.1936], ["Te", "4c", 0.332, 0.25, 0.4994]]}}, "values": {"formation_energy_eV_per_atom": -0.945, "energy_above_hull_meV_per_atom": 81, "cohesive_energy_eV_per_atom": 3.75, "band_gap_eV": 0.0, "states_at_fermi_level_per_eV_per_atom": 0.22, "unenhanced_sommerfeld_coefficient_mJ_per_K2_per_mol_of_atoms": 0.53, "density_g_per_cm3": 6.4, "volume_Å3_per_atom": 19.89, "magnetic_order": "antiferromagnetic", "kind_of_order_is_decided_in_this_method": true, "net_moment_μB_per_formula_unit": 0.0, "formation_energy_with_spin_orbit_eV_per_atom": -0.941, "band_gap_with_spin_orbit_eV": 0.0, "states_at_fermi_level_with_spin_orbit_per_eV_per_atom": 0.23, "dimensions_of_bonding": 3, "is_polar": false, "nearest_neighbours_Å": {"Mn–O": 2.03, "Ag–Te": 2.83}, "neighbours": {"Ag": "5 Te (4 at 2.83 and 1 at 3.13 Å) [AgTe₅ square pyramid]", "Mn": "4 O at 2.03 Å and 1 Te at 2.84 Å [MnO₄Te square pyramid]", "O": "4 Mn at 2.03 Å", "Te": "5 Ag (4 at 2.83 and 1 at 3.13 Å) and 1 Mn at 2.84 Å"}, "shortest_distances_of_other_pairs_Å": {"Mn–Mn": 2.94, "Ag–Ag": 3.88}, "lowest_mixture_of_other_formulas": [{"formula": "Mn3O4", "space_group": "I4_1/amd", "share_of_atoms": 0.438, "formation_energy_eV_per_atom": -2.083}, {"formula": "Ag2Te", "space_group": "P2_1/c", "share_of_atoms": 0.375, "formation_energy_eV_per_atom": -0.103, "structure_is_from": "our own calculations"}, {"formula": "MnTe", "space_group": "P4/nmm", "share_of_atoms": 0.125, "formation_energy_eV_per_atom": -0.607, "structure_is_from": "our own calculations"}, {"formula": "Te", "share_of_atoms": 0.062}], "energy_above_that_mixture_meV_per_atom": 81}, "notes_on_the_results": {"notes": ["DFT reaches this structure both by itself and after a learned potential has taken the relaxation's first steps. No distortion of lower symmetry was looked for, except any that an order of spins or orbitals brings, so the crystal may be unstable against one.", "The crystal's relaxation began in space group Aem2 with 8 atoms in the primitive cell, and ended within 0.03 Å of the higher symmetry of space group P4/nmm.", "Through its 5 Te, Ag shares edges with 8 Ag, and corners with 4 Ag (Ag–Te–Ag 162°) and 5 Mn. Through its 4 O and 1 Te, Mn shares edges with 4 Mn, and corners with 5 Ag and 4 Mn (Mn–O–Mn 155°).", "The formation energy is relative to fcc Ag, antiferromagnetic δ-Mn (lower in r²SCAN than its usual form), O₂ molecules and trigonal Te.", "The MnTe in the mixture lies 49 meV per atom below its usual form, which is in space group P6_3/mmc (COD 1537607).", "Its electrons could fill whole bands, but these overlap the next by at least 1.87 eV."]}, "run_times": {"relaxation_and_ground_state": ["The learned potential PET-OMat, first guess at the structure, which DFT may not use (8 atoms): 10 s on 4 vCPUs (AMD EPYC).", "r²SCAN single point, 4 runs (8 atoms, spin-polarised): from 13 s (64 k-points) to 36 s (288 k-points, light settings) on 4 vCPUs (AMD EPYC), summing to 1.7 min.", "r²SCAN single point, 6 runs (spin-polarised, light settings): from 15 s (8 atoms, 300 k-points) to 41 s (32 atoms, 72 k-points) on 16 vCPUs (AMD EPYC), summing to 2.4 min.", "r²SCAN relaxation, 7 runs (8 atoms, spin-polarised): from 13 s (100 k-points, 6 steps) to 65 s (588 k-points, 7 steps) on 16 vCPUs (AMD EPYC), summing to 4.4 min.", "r²SCAN single point with band energies (8 atoms, 588 k-points, bands at 367 k-points, spin-polarised): 36 s on 16 vCPUs (AMD EPYC).", "r²SCAN single point with density of states (8 atoms, 128 k-points, 1,024-point k-mesh for the density of states, spin-polarised): 18 s on 16 vCPUs (AMD EPYC).", "r²SCAN+SOC single point with density of states (8 atoms, 128 k-points, 1,024-point k-mesh for the density of states): 49 s on 16 vCPUs (AMD EPYC).", "Together these used 2.4 vCPU-hours."]}}